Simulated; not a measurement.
{"formula": "BaSrMgSb2", "space_group": "Cmc2_1", "property": "refractive index and optical absorption", "method": {"name": "r²SCAN+rVV10 by independent particles, moved to HSE06's gap, without excitons, local fields, phonons or spin–orbit coupling", "program": "dft", "known_error": "In our tests on 54 crystals with direct gaps over 1.2 eV, it missed the refractive index measured below the gap by 3% on average, while Abbe numbers were about a quarter too high, and absorption near the edge was often only half the measured."}, "notes": ["If p, d or f levels of Sb form a band edge, spin–orbit coupling mixes them, which can brighten a weak or forbidden transition, though not one that parity forbids, and can shrink the spread between polarisations.", "The onsets share the error of HSE06's gap. In our tests on 150 semiconductors to which it gave 1 to 4 eV, HSE06 missed the measured gap by 0.3 eV on average, and was up to about 1 eV too narrow in ionic ones.", "Coordinates of k are in the reciprocal axes of the conventional cell.", "The remaining notes are on the crystal's structure and ground state.", "Without spin–orbit coupling, a narrow gap in r²SCAN+rVV10 of a compound of Sb, Te, Hg or Tl can be too wide as well as too narrow.", "With spin–orbit coupling a gap in r²SCAN+rVV10 is usually too narrow, so it needn't be nearer the real one than the gap without."], "caution": "Some of these results are doubtful; see the notes after them.", "values": {"refractive_index_at_long_wavelengths": 2.97, "electronic_permittivity": 8.8, "refractive_index_at_589_nm": 3.86, "refractive_index_at_589_nm_by_polarisation": {"along a": 4.05, "along b": 3.88, "along c": 3.64}, "birefringence_at_long_wavelengths": 0.06, "birefringence_at_589_nm": 0.406, "abbe_number": null, "onset_of_direct_absorption_at_1_per_μm_eV": 1.59, "onset_above_band_gap_eV": 0.57, "onset_of_direct_absorption_at_10_per_μm_eV": 2.21, "direct_absorption_at_589_nm_per_μm": 5.5, "efficiency_of_an_ideal_solar_cell_0.5_μm_thick_by_direct_absorption_percent": 18.9}, "structure": {"cell": {"a": 4.859, "b": 18.619, "c": 7.819}, "sites": [["Ba", "4a", 0, 0.2013, 0], ["Sr", "4a", 0, 0.0248, 0.3027], ["Mg", "4a", 0, 0.4072, 0.1441], ["Sb", "4a", 0, 0.1652, 0.5544], ["Sb", "4a", 0, 0.4401, 0.5157]], "relaxed_in": "r²SCAN+rVV10", "starting_structure": "a calculated one, made by putting other elements into a structure from the Materials Project or the Crystallography Open Database and relaxing it with the learned potential PET-OMat"}, "ground_state": {"method": "r²SCAN+rVV10", "program": "dft", "energy_above_hull_meV_per_atom": 0, "magnetic_order": "none"}, "notes_on_the_results": {"notes": ["Every transition is moved up by 0.20 eV, which makes the least direct gap 1.25 eV, as in HSE06. The band gap in HSE06 is 1.01 eV, and without phonons nothing is absorbed between the two.", "The transition across r²SCAN+rVV10's least direct gap, at the zone-boundary point k = (0, 1, 0), is weak: its Kane energy 2|p|²/m is 0.15 eV, as a mean over polarisations (0.00 along a, 0.00 along b and 0.45 along c). The first transition at that point whose mean Kane energy is 1 eV or more lies 0.88 eV higher.", "Direct absorption that is under 1 per μm, but can still matter in a thick piece, begins at the least direct gap of 1.25 eV.", "Some polarisation reaches 1 per μm at 1.35 eV, and at 1.69 eV all of them do, a spread of 0.35 eV. By axis, it is first reached at 1.56 eV along a, 1.69 eV along b and 1.35 eV along c. In between, the strongest absorption falls back to 1.0 per μm, at 1.56 eV.", "Up to 8 eV, the mean ε₂, smoothed, has a peak of 15 at 3.8 eV.", "Light of 589 nm lies above the direct gap, so the index there is the real part of a complex one, which we haven't tested and which can change fast with the wavelength. The mean index rises by 0.5661 from 656 to 486 nm, for an Abbe number of 5.1, which doesn't count, since the crystal absorbs at or near those wavelengths.", "Sunlight (AM1.5G) offers 47.5 mA/cm² above the band gap of 1.01 eV, of which a film 500 nm thick on a mirror, with no reflection at its front, absorbs 28.9 by direct transitions. With only the radiative loss of a perfect absorber with that gap, a film's efficiency would be 18.9%.", "Spin–orbit coupling, which is left out, narrows the least direct gap by 0.07 eV, and may move the onsets by as much."]}, "run_times": {"this_property": ["HSE06 single point with band energies (10 atoms, 48 k-points, bands at 1 k-point): 37 s on 16 vCPUs (AMD EPYC).", "r²SCAN+rVV10 single point with independent-particle optics, 2 runs (10 atoms, 135 k-points): 63 s (1 k-point for the optics, 38 empty bands) and 15 min (81 empty bands) on 4 vCPUs (AMD EPYC).", "Together these used 72 vCPU-minutes."]}}